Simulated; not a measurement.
{"material": "Ta₂Ni on AlN(000-1)", "family": "contacts to nitride semiconductors", "design": {"semiconductor": "AlN", "face": "(000-1)", "contact": "Ta2Ni"}, "name": "Ta₂Ni on AlN(000-1)", "semiconductor": "AlN", "semiconductor_face": "(000-1)", "contact": "Ta2Ni", "contact_structure": "relaxed from COD 1524530", "contact_space_group": "I4/mcm", "spin": "none, so any magnetic order is left out", "terminating_element": null, "segregated_element": null, "method": "Periodic cells of alternating semiconductor and contact, each with two interfaces and its own orientation of the contact, which takes the strain. The learned potential PET-MAD chose each cell's endings and arrangement. Our DFT code then relaxed all but the semiconductor's middle in r²SCAN (PAW, 480 eV). A barrier joins r²SCAN's Fermi level to the bulk's HSE06 band edges through the electrostatic potential in that middle, with spin–orbit coupling in the valence edge. It is the named face's, and the interface energy is the mean of that face's and the opposite one's. The interface energy is against the bulk semiconductor and the strained contact, whose strain energy is the learned potential's, at the chemical potentials given, which are in the middle of any range that is left free, and against the pure element for any added atoms. That with no reservoir has each cell at the potentials that favour it least, of those that the two crystals allow. A relaxation has settled once its forces are under 0.12 eV/Å and the next step promises under 0.03 eV, or once they are under 0.35 eV/Å and two steps have gained under 0.03 eV.", "check_against_measurements": {"summary": "This method failed its comparison with measurements on such contacts. Against published electron barriers of 13 contacts on GaN and AlN, it was 1.16 eV off (root mean square), though studies of n-type and p-type layers differ by more than that among themselves. Within one study, the difference between two contacts was 1.00 eV off, which is worse than the 0.42 eV of predicting none. AlGaN₂, BN, most compounds and interface energies are unchecked. That comparison came before the search was made to favour stoichiometric faces, and a rerun of most of its cases was still worse than predicting none. The calculated gaps of GaN and AlN are 3.15 and 5.61 eV, against a measured 3.43 (Liu et al., MRS Proceedings) and 6.02 (Physical Review B 82, 075208, 2010). So these values are this method's, and aren't known to be a real contact's.", "properties": {}}, "notes": ["with one cell, the barrier is that of the arrangement found, and another search could give a different one", "on this polar face the barrier is rough, as the potential's slope in the semiconductor's middle is followed in a straight line to the face", "every interface is clean and at 0 K; the search lets the outer 3 to 4 Å of each crystal mix, which for a reactive metal can take up most or all of the contact, as that may be only 11 Å thick", "the search is short and can miss the lowest arrangement, and the barriers have no image lowering or band bending", "the k-mesh is shifted to leave out the zone's centre, so states at a band's very edge aren't sampled; a negative barrier means that the Fermi level lies in the band, and its size is rough", "VASP supplied the band edges' small steps from the k-mesh to the true extrema, and the spin–orbit shift", "in choosing the cells, any more or less N than a stoichiometric face has was priced at whichever end of the semiconductor's range of chemical potentials favours it least", "the search could add or remove outer atoms, so the element that meets the contact needn't be the one that usually ends this face"], "electron_barrier_eV": 2.37, "hole_barrier_eV": 3.24, "hse06_band_gap_eV": 5.61, "interface_energy_J_per_m2": 2.65, "interface_energy_with_no_reservoir_J_per_m2": 2.78, "values_are": "means over the cells", "cells_without_a_result": 0, "barrier_standard_error_eV": 0.27, "barrier_standard_error_is": "from the 0.27 eV by which such a contact's cells usually scatter", "chemical_potentials_against_the_elements_eV": {"Al": -1.63, "N": -1.63, "Ta": -0.19, "Ni": -0.38}, "cells": [{"contact_face": "(110)", "contact_strains_percent": [-2.0, -6.1], "area_angstrom2": 58.5, "formula": "Al63N63Ni19Ta33", "electron_barrier_eV": 2.37, "hole_barrier_eV": 3.24, "interface_energy_J_per_m2": 2.65, "rough_electron_barrier_at_the_opposite_face_eV": 2.9, "k_mesh": [4, 4, 1], "largest_force_eV_per_angstrom": 0.054, "relaxation_settled": true, "thickest_mixed_layer_angstrom": 0.0, "contact_atoms": 52, "contact_atoms_over_3.6_angstrom_from_the_semiconductors": 34, "structure_from_the_learned_potential": {"lattice_angstrom": [[6.212, 5.38, 0.0], [-7.765, 2.69, 0.0], [-0.216, 3.725, 36.148]], "species": ["Ta", "Ta", "Ta", "Ta", "Ta", "Ta", "Ta", "Ta", "Ta", "Ni", "Ni", "Ni", "Ni", "Ni", "Ni", "Ni", "Ta", "Al", "Al", "Al", "Al", "Al", "Al", "Al", "N", "N", "N", "N", "N", "N", "N", "Al", "Al", "Al", "Al", "Al", "Al", "Al", "N", "N", "N", "N", "N", "N", "N", "Al", "Al", "Al", "Al", "Al", "Al", "Al", "N", "N", "N", "N", "N", "N", "N", "Al", "Al", "Al", "Al", "Al", "Al", "Al", "N", "N", "N", "N", "N", "N", "N", "Al", "Al", "Al", "Al", "Al", "Al", "Al", "N", "N", "N", "N", "N", "N", "N", "Al", "Al", "Al", "Al", "Al", "Al", "Al", "N", "N", "N", "N", "N", "N", "N", "Al", "Al", "Al", "Al", "Al", "Al", "Al", "N", "N", "N", "N", "N", "N", "N", "Al", "Al", "Al", "Al", "Al", "Al", "Al", "N", "N", "N", "N", "N", "N", "N", "Al", "Al", "Al", "Al", "Al", "Al", "Al", "N", "N", "N", "N", "N", "N", "N", "Ta", "Ta", "Ta", "Ta", "Ta", "Ta", "Ta", "Ta", "Ni", "Ni", "Ni", "Ni", "Ni", "Ni", "Ta", "Ta", "Ta", "Ta", "Ta", "Ta", "Ta", "Ta", "Ta", "Ta", "Ta", "Ta", "Ni", "Ni", "Ni", "Ni", "Ni", "Ni", "Ta", "Ta", "Ta"], "cartesian_positions_angstrom": [[0.54, 7.22, -15.051], [-3.643, 3.628, -15.049], [3.63, 3.668, -14.992], [5.66, 5.418, -14.977], [1.008, 4.507, -14.968], [-1.026, 2.767, -14.954], [1.558, 1.778, -13.601], [-1.68, 5.558, -13.522], [3.111, 6.313, -13.524], [-4.663, 2.741, -12.723], [0.743, 5.906, -12.617], [-3.903, 4.992, -12.633], [-0.785, 7.666, -12.625], [-2.364, 3.208, -12.607], [2.442, 4.112, -12.565], [-0.816, 1.279, -12.552], [0.021, 3.629, -12.247], [3.053, 5.327, -10.326], [1.707, 2.64, -10.315], [-3.091, 5.353, -10.292], [-0.011, 0.037, -10.286], [0.006, 5.535, -10.256], [-4.654, 2.695, -10.268], [-1.661, 2.62, -10.252], [0.011, 3.592, -9.893], [-1.581, 6.304, -9.667], [-1.604, 0.85, -9.67], [-6.205, 3.588, -9.65], [1.58, 6.297, -9.618], [3.149, 3.578, -9.615], [-3.119, 3.588, -9.605], [0.007, 3.584, -7.814], [-1.568, 6.282, -7.749], [-1.564, 0.878, -7.748], [-6.21, 3.585, -7.741], [1.567, 6.284, -7.722], [3.118, 3.59, -7.72], [-3.113, 3.591, -7.715], [-0.004, 5.366, -7.218], [-1.533, 2.688, -7.214], [1.542, 2.699, -7.2], [6.21, 5.38, -7.177], [-4.663, 2.693, -7.15], [-3.101, 5.38, -7.15], [3.106, 5.379, -7.148], [-4.661, 2.69, -5.251], [-3.102, 5.38, -5.252], [-1.543, 2.689, -5.278], [-0.002, 5.373, -5.28], [0.001, 0.0, -5.265], [1.547, 2.694, -5.273], [3.107, 5.38, -5.251], [-6.214, 3.592, -4.686], [3.102, 3.582, -4.684], [-3.099, 3.581, -4.688], [-1.547, 6.276, -4.687], [-1.551, 0.899, -4.686], [-0.001, 3.587, -4.69], [1.546, 6.272, -4.687], [-6.212, 3.586, -2.781], [3.106, 3.586, -2.781], [-3.106, 3.586, -2.781], [-1.553, 6.276, -2.781], [-1.553, 0.897, -2.781], [0.0, 3.586, -2.781], [1.553, 6.276, -2.781], [-4.659, 2.69, -2.193], [-3.106, 5.38, -2.193], [-1.553, 2.69, -2.193], [0.0, 5.38, -2.193], [0.0, 0.0, -2.193], [1.553, 2.69, -2.193], [3.106, 5.38, -2.193], [-4.659, 2.69, -0.294], [-3.106, 5.38, -0.294], [-1.553, 2.69, -0.294], [0.0, 5.38, -0.294], [0.0, 0.0, -0.294], [1.553, 2.69, -0.294], [3.106, 5.38, -0.294], [-6.212, 3.586, 0.294], [3.106, 3.586, 0.294], [-3.106, 3.586, 0.294], [-1.553, 6.276, 0.294], [-1.553, 0.897, 0.294], [0.0, 3.586, 0.294], [1.553, 6.276, 0.294], [-6.212, 3.586, 2.193], [3.106, 3.586, 2.193], [-3.106, 3.586, 2.193], [-1.553, 6.276, 2.193], [-1.553, 0.897, 2.193], [0.0, 3.586, 2.193], [1.553, 6.276, 2.193], [-4.659, 2.69, 2.781], [-3.106, 5.38, 2.781], [-1.553, 2.69, 2.781], [0.0, 5.38, 2.781], [0.0, 0.0, 2.781], [1.553, 2.69, 2.781], [3.106, 5.38, 2.781], [-4.661, 2.691, 4.671], [-3.101, 5.385, 4.672], [-1.549, 2.691, 4.675], [-0.003, 5.383, 4.671], [0.0, -0.005, 4.674], [1.557, 2.69, 4.67], [3.105, 5.373, 4.666], [-6.218, 3.588, 5.284], [3.109, 3.583, 5.292], [-3.108, 3.593, 5.267], [-1.553, 6.275, 5.313], [-1.557, 0.888, 5.27], [0.01, 3.594, 5.277], [1.554, 6.271, 5.273], [-3.108, 3.599, 7.142], [-1.563, 0.883, 7.146], [1.554, 6.262, 7.149], [0.022, 3.606, 7.158], [-6.226, 3.59, 7.169], [3.113, 3.576, 7.181], [-1.56, 6.28, 7.219], [-1.541, 2.691, 7.686], [-4.658, 2.678, 7.732], [1.559, 2.692, 7.803], [-0.017, 0.02, 7.811], [3.099, 5.368, 7.803], [0.014, 5.392, 7.822], [-3.117, 5.366, 7.838], [-1.535, 2.686, 9.514], [-4.621, 2.662, 9.574], [1.561, 2.693, 9.69], [3.1, 5.358, 9.691], [-0.052, 0.081, 9.702], [0.044, 5.425, 9.722], [-3.121, 5.317, 9.753], [-0.021, 3.581, 10.218], [-1.581, 6.319, 10.234], [-6.157, 3.574, 10.229], [-3.068, 3.485, 10.223], [-1.632, 0.968, 10.289], [3.095, 3.576, 10.384], [1.601, 6.309, 10.384], [-2.798, 1.985, 11.961], [-0.614, 3.679, 12.182], [-5.745, 3.171, 12.203], [-1.432, 6.482, 12.244], [2.969, 3.704, 12.48], [1.229, 5.772, 12.909], [-3.22, 4.539, 13.535], [-0.306, 1.099, 13.564], [3.516, 5.908, 14.176], [0.686, 3.431, 14.266], [-4.154, 2.368, 14.273], [-5.616, 4.323, 14.344], [-2.656, 6.866, 14.352], [-0.915, 5.138, 14.363], [-0.243, 7.399, 15.151], [-1.756, 2.833, 15.19], [2.879, 3.795, 15.376], [0.324, 4.698, 16.622], [-4.328, 3.788, 16.595], [4.976, 5.604, 16.595], [0.779, 1.961, 16.606], [2.337, 6.456, 16.595], [-2.306, 5.534, 16.613], [2.895, 3.771, 18.088], [-1.774, 2.881, 18.014], [-0.222, 7.367, 17.994], [0.541, 3.32, 18.886], [-4.105, 2.433, 18.885], [-2.533, 6.919, 18.883], [-5.661, 4.206, 18.879], [3.667, 6.033, 18.878], [-1.0, 5.122, 18.894], [-0.215, 1.081, 19.792], [1.325, 5.574, 19.759], [-3.319, 4.668, 19.793]]}, "structure_relaxed_in_r2scan": {"lattice_angstrom": [[6.212, 5.38, 0.0], [-7.765, 2.69, 0.0], [-0.2, 3.723, 36.163]], "species": ["Ta", "Ta", "Ta", "Ta", "Ta", "Ta", "Ta", "Ta", "Ta", "Ni", "Ni", "Ni", "Ni", "Ni", "Ni", "Ni", "Ta", "Al", "Al", "Al", "Al", "Al", "Al", "Al", "N", "N", "N", "N", "N", "N", "N", "Al", "Al", "Al", "Al", "Al", "Al", "Al", "N", "N", "N", "N", "N", "N", "N", "Al", "Al", "Al", "Al", "Al", "Al", "Al", "N", "N", "N", "N", "N", "N", "N", "Al", "Al", "Al", "Al", "Al", "Al", "Al", "N", "N", "N", "N", "N", "N", "N", "Al", "Al", "Al", "Al", "Al", "Al", "Al", "N", "N", "N", "N", "N", "N", "N", "Al", "Al", "Al", "Al", "Al", "Al", "Al", "N", "N", "N", "N", "N", "N", "N", "Al", "Al", "Al", "Al", "Al", "Al", "Al", "N", "N", "N", "N", "N", "N", "N", "Al", "Al", "Al", "Al", "Al", "Al", "Al", "N", "N", "N", "N", "N", "N", "N", "Al", "Al", "Al", "Al", "Al", "Al", "Al", "N", "N", "N", "N", "N", "N", "N", "Ta", "Ta", "Ta", "Ta", "Ta", "Ta", "Ta", "Ta", "Ni", "Ni", "Ni", "Ni", "Ni", "Ni", "Ta", "Ta", "Ta", "Ta", "Ta", "Ta", "Ta", "Ta", "Ta", "Ta", "Ta", "Ta", "Ni", "Ni", "Ni", "Ni", "Ni", "Ni", "Ta", "Ta", "Ta"], "cartesian_positions_angstrom": [[0.553, 7.228, -15.034], [-3.649, 3.619, -15.036], [3.636, 3.662, -14.993], [5.666, 5.417, -14.966], [1.004, 4.514, -14.936], [-1.007, 2.767, -14.944], [1.598, 1.776, -13.546], [-1.69, 5.584, -13.508], [3.153, 6.284, -13.504], [-4.639, 2.737, -12.72], [0.758, 5.927, -12.595], [-3.886, 4.992, -12.635], [-0.778, 7.689, -12.611], [-2.359, 3.215, -12.593], [2.432, 4.126, -12.565], [-0.784, 1.316, -12.539], [0.011, 3.659, -12.247], [3.039, 5.335, -10.338], [1.685, 2.625, -10.34], [-3.079, 5.346, -10.314], [0.0, 0.047, -10.289], [-0.012, 5.528, -10.248], [-4.652, 2.696, -10.283], [-1.642, 2.616, -10.264], [0.008, 3.596, -9.85], [-1.588, 6.315, -9.654], [-1.603, 0.846, -9.668], [-6.198, 3.583, -9.629], [1.569, 6.303, -9.617], [3.145, 3.57, -9.638], [-3.115, 3.58, -9.611], [0.007, 3.585, -7.835], [-1.572, 6.285, -7.759], [-1.565, 0.876, -7.766], [-6.207, 3.585, -7.748], [1.562, 6.286, -7.739], [3.116, 3.586, -7.756], [-3.112, 3.588, -7.736], [-0.007, 5.368, -7.204], [-1.534, 2.686, -7.204], [1.543, 2.701, -7.19], [6.21, 5.383, -7.163], [-4.66, 2.692, -7.137], [-3.106, 5.378, -7.147], [3.103, 5.375, -7.149], [-4.66, 2.69, -5.255], [-3.105, 5.379, -5.26], [-1.543, 2.689, -5.287], [-0.004, 5.372, -5.287], [-0.0, 0.002, -5.269], [1.547, 2.696, -5.281], [3.105, 5.378, -5.261], [-6.214, 3.594, -4.678], [3.103, 3.584, -4.676], [-3.098, 3.582, -4.68], [-1.549, 6.276, -4.68], [-1.553, 0.899, -4.679], [-0.001, 3.587, -4.682], [1.546, 6.272, -4.679], [-6.212, 3.586, -2.781], [3.106, 3.586, -2.781], [-3.106, 3.586, -2.781], [-1.553, 6.276, -2.781], [-1.553, 0.897, -2.781], [0.0, 3.586, -2.781], [1.553, 6.276, -2.781], [-4.659, 2.69, -2.193], [-3.106, 5.38, -2.193], [-1.553, 2.69, -2.193], [0.0, 5.38, -2.193], [0.0, 0.0, -2.193], [1.553, 2.69, -2.193], [3.106, 5.38, -2.193], [-4.659, 2.69, -0.294], [-3.106, 5.38, -0.294], [-1.553, 2.69, -0.294], [0.0, 5.38, -0.294], [0.0, 0.0, -0.294], [1.553, 2.69, -0.294], [3.106, 5.38, -0.294], [-6.212, 3.586, 0.294], [3.106, 3.586, 0.294], [-3.106, 3.586, 0.294], [-1.553, 6.276, 0.294], [-1.553, 0.897, 0.294], [0.0, 3.586, 0.294], [1.553, 6.276, 0.294], [-6.212, 3.586, 2.193], [3.106, 3.586, 2.193], [-3.106, 3.586, 2.193], [-1.553, 6.276, 2.193], [-1.553, 0.897, 2.193], [0.0, 3.586, 2.193], [1.553, 6.276, 2.193], [-4.659, 2.69, 2.781], [-3.106, 5.38, 2.781], [-1.553, 2.69, 2.781], [0.0, 5.38, 2.781], [0.0, 0.0, 2.781], [1.553, 2.69, 2.781], [3.106, 5.38, 2.781], [-4.663, 2.691, 4.683], [-3.102, 5.384, 4.68], [-1.551, 2.691, 4.686], [-0.005, 5.383, 4.678], [-0.003, -0.005, 4.681], [1.555, 2.691, 4.676], [3.103, 5.372, 4.673], [-6.221, 3.59, 5.272], [3.108, 3.582, 5.281], [-3.108, 3.594, 5.26], [-1.554, 6.276, 5.3], [-1.559, 0.888, 5.262], [0.01, 3.594, 5.267], [1.554, 6.269, 5.263], [-3.11, 3.599, 7.152], [-1.565, 0.881, 7.154], [1.552, 6.257, 7.154], [0.022, 3.606, 7.163], [-6.229, 3.592, 7.171], [3.112, 3.577, 7.183], [-1.56, 6.28, 7.221], [-1.54, 2.692, 7.664], [-4.666, 2.676, 7.696], [1.56, 2.694, 7.789], [-0.016, 0.019, 7.788], [3.099, 5.364, 7.781], [0.008, 5.391, 7.798], [-3.117, 5.371, 7.813], [-1.536, 2.687, 9.514], [-4.629, 2.644, 9.555], [1.55, 2.694, 9.7], [3.106, 5.37, 9.7], [-0.056, 0.089, 9.7], [0.048, 5.423, 9.725], [-3.125, 5.311, 9.752], [-0.028, 3.586, 10.197], [-1.582, 6.324, 10.212], [-6.161, 3.57, 10.198], [-3.087, 3.481, 10.152], [-1.622, 0.976, 10.252], [3.096, 3.574, 10.373], [1.604, 6.302, 10.316], [-2.809, 2.085, 11.956], [-0.623, 3.693, 12.179], [-5.731, 3.209, 12.183], [-1.387, 6.468, 12.22], [2.961, 3.655, 12.469], [1.239, 5.789, 12.945], [-3.205, 4.551, 13.645], [-0.3, 1.124, 13.539], [3.554, 5.919, 14.148], [0.68, 3.436, 14.296], [-4.126, 2.363, 14.295], [-5.617, 4.318, 14.395], [-2.631, 6.88, 14.349], [-0.894, 5.144, 14.406], [-0.228, 7.404, 15.13], [-1.719, 2.812, 15.199], [2.881, 3.812, 15.353], [0.353, 4.702, 16.656], [-4.306, 3.777, 16.613], [4.978, 5.597, 16.606], [0.783, 1.978, 16.629], [2.35, 6.465, 16.596], [-2.3, 5.537, 16.629], [2.925, 3.751, 18.104], [-1.764, 2.886, 18.075], [-0.2, 7.366, 18.015], [0.564, 3.32, 18.915], [-4.096, 2.434, 18.919], [-2.507, 6.919, 18.906], [-5.645, 4.201, 18.907], [3.69, 6.028, 18.896], [-0.979, 5.129, 18.927], [-0.196, 1.076, 19.799], [1.35, 5.574, 19.756], [-3.315, 4.685, 19.81]]}}], "notes_on_the_results": {"notes": ["the search could add or remove atoms at the chemical potentials given, as if from a reservoir, and the interface energy includes what that gained; had the two crystals been their only source, with pure elements left over, the same cells would give 2.78 J/m², or less if those elements reacted in turn"]}, "run_times": ["structure search with the learned potential PET-MAD (178 atoms): 1,451 s on 16 vCPUs (AMD EPYC).", "r²SCAN relaxation in our DFT code (178 atoms): 188 s on 16 vCPUs (Intel Xeon).", "r²SCAN single point in our DFT code (178 atoms): 1,682 s on 16 vCPUs (Intel Xeon)."]}